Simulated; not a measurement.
{"formula": "Cu5FeS4", "space_group": "Pm", "property": "altermagnetism and spin splitting", "method": {"name": "r²SCAN", "program": "dft", "known_error": "Its classing of a given order agreed with a second analysis for all 137 antiferromagnets in our tests, so it is as sure as the calculated order and structure."}, "notes": ["The remaining notes are on the crystal's structure and ground state.", "r²SCAN can give a metal moments that are too large, or that the real one lacks, and can choose the wrong order."], "caution": "The crystal's structure or ground state is in some doubt; see the notes after the results.", "structure": {"cell": {"a": 6.595, "b": 3.838, "c": 6.62, "beta": 108.9}, "sites": [["Cu", "1a", 0, 0, 0], ["Cu", "1a", 0.241, 0, 0.7375], ["Cu", "1a", 0.4958, 0, 0.4785], ["Cu", "1b", 0.764, 0.5, 0.7438], ["Cu", "1b", 1.0002, 0.5, 0.4763], ["Fe", "1b", 0.5112, 0.5, 1.0083], ["S", "1a", 0.3753, 0, 0.116], ["S", "1a", 0.8714, 0, 0.6016], ["S", "1b", 0.3846, 0.5, 0.6301], ["S", "1b", 0.8745, 0.5, 0.1162]], "relaxed_in": "r²SCAN", "starting_structure": "a calculated one from the Alexandria database"}, "values": {"is_altermagnet": false, "largest_spin_moment_within_a_sphere_μB": 3.34}, "ground_state": {"method": "r²SCAN", "program": "dft", "energy_above_hull_meV_per_atom": 61, "magnetic_order": "antiferromagnetic"}, "notes_on_the_results": {"notes": ["In the calculated order, spins are opposed in all of the Fe–Fe pairs at 3.84 Å. The real crystal's pattern can be another.", "It isn't an altermagnet, since a translation takes one spin's atoms to the other's, which makes the two spins' bands the same at every k-point. None of the orders that were searched is one.", "The remaining notes are on the crystal's structure and ground state.", "The ground state's bands, in r²SCAN, touch or overlap only slightly, and that functional can close a real gap."]}}